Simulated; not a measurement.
{"formula": "KCaErCl6", "space_group": "P-31c", "property": "refractive index and optical absorption", "method": {"name": "r²SCAN+rVV10 by independent particles, moved to HSE06's gap, without excitons, local fields, phonons or spin–orbit coupling", "program": "our DFT code", "known_error": "We have no test with 4f electrons held in the core, and in our tests on 54 other crystals with direct gaps over 1.2 eV, it missed the refractive index measured below the gap by 3% on average."}, "notes": ["The 4f electrons of Er are held in the core, so every transition from or to them is missing, and the real crystal can absorb light below these onsets.", "The onsets rest on HSE06's gap, which is too narrow in such halides, and leave out excitons, which lower a real edge and so take back part of that error. In our tests on five, that gap lay from 1.5 eV under the measured edge of absorption to 0.3 above it.", "The remaining notes are on the crystal's structure and ground state.", "Er is calculated as trivalent, with its 4f electrons held in the core, so their moment and levels are left out. Its PAW file is pslibrary's, regenerated with an added f projector that was set by agreement with VASP.", "The gap in r²SCAN+rVV10 is usually too narrow, but the 4f levels that are left out, above all Pr's and Tb's, can really lie inside a wide gap, and make the real one narrower still."], "values": {"refractive_index_at_long_wavelengths": 1.64, "electronic_permittivity": 2.68, "refractive_index_at_589_nm": 1.66, "refractive_index_at_589_nm_by_polarisation": {"across c": 1.66, "along c": 1.65}, "birefringence_at_long_wavelengths": 0.015, "birefringence_at_589_nm": 0.016, "abbe_number": 45, "onset_of_direct_absorption_at_1_per_μm_eV": 7.02, "onset_above_band_gap_eV": 0.09, "onset_of_direct_absorption_at_10_per_μm_eV": 7.15, "direct_absorption_at_589_nm_per_μm": 0, "efficiency_of_an_ideal_solar_cell_0.5_μm_thick_by_direct_absorption_percent": 0.0}, "structure": {"cell": {"a": 6.975, "c": 12.866}, "sites": [["K", "2b", 0, 0, 0], ["Ca", "2c", "1/3", "2/3", 0.25], ["Er", "2d", "2/3", "1/3", 0.25], ["Cl", "12i", 0.0125, 0.3747, 0.6342]], "relaxed_in": "r²SCAN+rVV10", "starting_structure": "a calculated one from the Alexandria database"}, "ground_state": {"method": "r²SCAN+rVV10", "program": "our DFT code", "energy_above_hull_meV_per_atom": 16, "magnetic_order_without_4f_moments": "none"}, "notes_on_the_results": {"notes": ["Every transition is moved up by 0.93 eV, which makes the least direct gap 6.97 eV, as in HSE06. The band gap in HSE06 is 6.93 eV, and without phonons nothing is absorbed between the two.", "The transition across r²SCAN+rVV10's least direct gap, at M, is forbidden or nearly so: its Kane energy 2|p|²/m is under 0.01 eV. The first transition at that point whose mean Kane energy is 1 eV or more lies 0.46 eV higher.", "The polarisations' onsets lie close together: their spread, from where one reaches 1 per μm to where all do, is 0.03 eV.", "Up to 14 eV, the mean ε₂, smoothed by 0.1 eV, has peaks of 4.7 at 7.6 eV, 2.7 at 8.6 eV and 4.4 at 9.7 eV."]}, "run_times": {"this_property": ["Our DFT code, HSE06 single point with band energies (18 atoms, 12 k-points, bands at 4 k-points): 2.0 min on 16 vCPUs (Intel Xeon).", "Our DFT code, r²SCAN+rVV10 single point with independent-particle optics (18 atoms, 48 k-points, 195 bands, k·p interpolation between the k-points): 2.2 min on 4 vCPUs (Intel Xeon).", "Our DFT code, r²SCAN+rVV10 single point with independent-particle optics (18 atoms, 48 k-points, 1 k-point for the optics, 79 empty bands): 53 s on 4 vCPUs (Intel Xeon).", "Together these used 44 vCPU-minutes."]}}